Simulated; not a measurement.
{"formula": "HoMoB4", "space_group": "Pbam", "property": "point defect", "of": {"defect": "Mo vacancy"}, "method": {"name": "r²SCAN supercell at one k-point, searched from several starting structures in PBEsol, corrected for its size, and set against HSE06's band edges", "program": "VASP 6.6.1, with our DFT code for the band edges and the permittivity, and pydefect 0.10.1 for the correction"}, "notes": ["Charges from +4 to −4 were calculated, in a supercell of 96 atoms whose images lie 9.4 Å apart. There, at one mean-value k-point, away from Γ, VASP relaxed 23 defect structures with PBEsol, and then, with r²SCAN, the best at each charge that the defect held. A relaxation stops, often at its first step in the second functional, once it is predicted to gain under 4 meV more in the first or 8 meV in the second, and that gain is counted. One that runs out of steps may have up to 50 meV left. The size correction (after Kumagai and Oba) uses a static permittivity of 29 to 35 by axis, from our DFT code's perturbation theory with r²SCAN. That functional gives this crystal a direct gap of only 0.46 eV, so the permittivity is a rough one, from a coarse k-mesh that avoids the points of high symmetry.", "The remaining notes are on the crystal's structure and ground state.", "Ho is calculated as trivalent, with its 4f electrons held in the core, so their moment and levels are left out. Its PAW file is pslibrary's, regenerated with an added f projector that was set by agreement with VASP.", "In an intermetallic compound, boride, carbide or silicide of a transition metal, the gap in r²SCAN can be too wide as well as too narrow."], "caution": "Some of these results are doubtful; see the notes after them.", "structure": {"cell": {"a": 6.003, "b": 11.597, "c": 3.609}, "sites": [["Ho", "4g", 0.1274, 0.1494, 0], ["Mo", "4g", 0.129, 0.4168, 0], ["B", "4h", 0.0238, 0.6937, 0.5], ["B", "4h", 0.1142, 0.5476, 0.5], ["B", "4h", 0.1333, 0.9682, 0.5], ["B", "4h", 0.2132, 0.8139, 0.5]], "relaxed_in": "r²SCAN", "starting_structure": "a calculated one from the Materials Project"}, "values": {"host_band_gap_eV": 0.51, "stable_charges": [0, -1, -2], "further_charges_may_be_stable": true, "transition_levels": [{"charges": "0/-1", "above_valence_band_eV": null, "below_conduction_band_eV": null}, {"charges": "-1/-2", "above_valence_band_eV": 0.1, "below_conduction_band_eV": 0.41}], "formation_energy_with_fermi_level_at_valence_band_top_eV": {"0": null, "-1": 3.91, "-2": 4.0, "-3": 4.7, "-4": 5.85}, "formation_energy_with_fermi_level_in_mid_gap_eV": 3.49, "growth_for_these_energies": {"favours_the_defect": "most", "chemical_potentials_from_elements_at_0_K_eV": {"Mo": -0.84}, "in_equilibrium_with": ["solid HoB₄ from the Materials Project"]}, "opposite_growth": {"chemical_potentials_from_elements_at_0_K_eV": {"Mo": -0.28}, "in_equilibrium_with": ["solid HoMoB₃ from the Materials Project", "solid MoB from the Materials Project"], "adds_to_formation_energy_eV": 0.56}, "unpaired_electrons": {"-1": 1, "-2": 0}}, "ground_state": {"method": "r²SCAN", "program": "our DFT code", "energy_above_hull_meV_per_atom": 0, "magnetic_order_without_4f_moments": "none"}, "notes_on_the_results": {"notes": ["Aligned by the mean electrostatic potential, HSE06's valence-band top lies 0.24 eV below r²SCAN's, and its conduction-band bottom 0.04 eV below r²SCAN's, whose gap is 0.31 eV with the supercell's settings. The 4f electrons of Ho are held in the core, so any band edge, level or trapping that they would bring is left out. Unless it is said below, a deep level stays put while those edges move, so its depth changes by that edge's shift.", "The level (0/−1) isn't given: a further hole may well be held like the one before it, but this method can't show how deeply. It isn't known whether the defect can turn positive. At a charge of −1 the hole has a wide orbital made of the band's own states, so that hole's energy is counted from the valence-band top, and moves with it from r²SCAN to HSE06.", "At a charge of −1, with one unpaired electron and 35% of the atoms' spin on three Mo, its 10 nearest B (at first 2.36 to 2.40 Å away) move by under 0.05 Å on average, and its nearest Mo (at first 2.47 Å away) moves about 0.1 Å inwards. At a charge of −2, its 10 nearest B (at first 2.36 to 2.40 Å away) move by under 0.05 Å on average, and its nearest Mo (at first 2.47 Å away) moves about 0.1 Å inwards.", "These further numbers aren't settled. By r²SCAN's own states, at +4, +3, +2, +1, 0, −1, −2, −3 and −4, (0/−1) lies 0.08 eV inside the valence band. A carrier in a wide orbital is counted from its band edge there, and moves with it from r²SCAN to HSE06. The energy of so spread a hole depends on the cell. At its one k-point, the perfect crystal's highest filled level lies 0.40 eV below the valence-band top.", "These numbers aren't settled, and are only for information. With the Fermi level at the valence-band top, the formation energy came out at 3.90 eV or less at a charge of 0. A bound isn't a run's energy, but that of the next charge with a weakly bound carrier added.", "With the Fermi level at the valence-band top, the formation energy is 5.86 eV at a charge of +4, 5.13 eV at +3, 4.55 eV at +2 and 4.21 eV at +1. By these runs those charges are never stable, and in a larger cell the defect may not keep them.", "At a charge of −4, where it isn't stable, the last carriers may be the band's own, which only so small a cell holds near the defect. The size correction reaches 2.0 eV, so the energy at a charge of −4 is less sure."], "on_the_method": {"known_error": "This sort of defect wasn't checked systematically, but donors' levels deeper than 0.1 eV were 0.4 eV from measured ones on average, and anion vacancies' 0.6 eV; formation energies were 0.5 eV off for Schottky and Frenkel pairs, nearly all in halides, and a like calculation of neutral oxygen vacancies was 0.8 eV off."}}, "run_times": {"this_property": ["Our DFT code, r²SCAN single point (24 atoms, 32 k-points): 18 s on 4 vCPUs (Intel Xeon).", "Our DFT code, HSE06 single point with band energies (24 atoms, 64 k-points, bands at 6 k-points): 5.6 min on 16 vCPUs (Intel Xeon).", "Our DFT code, r²SCAN single point with band energies (24 atoms, 72 k-points, bands at 4 k-points): 20 s on 4 vCPUs (Intel Xeon).", "Our DFT code, r²SCAN DFPT permittivity and Born charges with their ground state (24 atoms, 30 k-points): 70 s on 16 vCPUs (AMD EPYC).", "Our DFT code, r²SCAN DFPT Γ-point phonons with their ground state (24 atoms, 30 k-points): 23 min on 16 vCPUs (Intel Xeon).", "pydefect, finite-size charge corrections, 32 runs: 2 to 4 s each on 4 vCPUs (AMD EPYC), summing to 89 s.", "Its runs, timed or not, include those on the perfect crystal, and any on an element, but not those behind its hull of competing phases."]}}